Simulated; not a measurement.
{"material": "amorphous Zr₀.₆La₀.₄O₁.₈ on Ga₂AsSb", "family": "amorphous insulators on silicon, germanium and other cubic channels", "design": {"channel": "Ga2AsSb", "host": "Zr", "guest": "La", "share": 0.4, "nitrogen": 0}, "what": "band alignment of amorphous Zr₀.₆La₀.₄O₁.₈ and Ga₂AsSb(001), as the mean of 10 stacks", "method": "A stack is periodic, with two abrupt interfaces on Ga₂AsSb(001), and has no native oxide, interlayer, hydrogen or fixed charge. Both of the channel's faces end in Ga. The insulator has just enough extra anions to take the electrons of the faces' cut bonds. The channel is an unstrained, ordered cell of eight atoms, and not a random alloy. The insulator was melted and quenched between the faces by the learned potential PET-MAD, with every mass set to 25 u, under restraints that keep the channel whole, its back bonds free of anions, the anions apart and the film unpolarised. Then r²SCAN relaxed it for up to about eight steps at one k-point, with the channel's inner planes held, and lined up the two sides by the potentials at their atoms. The insulator's edges are medians over 6 cells of the glass alone, which PET-MAD quenched and r²SCAN relaxed. They are from PBE0 with 1/ε∞ of exact exchange, in one snapshot of PET-MAD's zero-point and 300 K vibrations. The channel's edges are HSE06's at r²SCAN's lattice, with the valence edge raised as spin–orbit coupling raises r²SCAN's. The code is our DFT code, but for the channel's lattice and spin–orbit shift and the glass's ε∞, which are VASP's. The optical permittivity is from r²SCAN in VASP.", "check_against_measurements": {"summary": "This method failed its check, against internal photoemission from one group on 12 channels and photoemission from seven groups on silicon. Between channels, a change in the insulator's conduction edge over the channel's valence edge was 0.68 eV off (root mean square), where 0.5 was allowed and predicting no change gives 0.70. A change of insulator was 0.69 eV off for electrons, against 0.64, and 0.87 for holes, against 0.92. Without silica, both were about twice as far off as predicting no change. Against internal photoemission, the conduction edges of insulators other than silica lay 0.5 eV too low on silicon, on average, and 0.5 eV too high on germanium. Barriers for holes were 0.7 eV too high on average, and Al₂O₃'s and HfO₂'s on silicon 0.9 to 2.3 eV too high. Nine of the alloy channels weren't compared, SiGe among them. The channel's gap, which the barrier for electrons subtracts, is unchecked, as are the density, the permittivity and the bonds.", "properties": {}}, "caveats": ["The potential feels no long-range field, and it sets where the ions near the interface end up, and so the interface's dipole. Melting eight pairs again in r²SCAN moved their mean barriers by up to 0.7 eV, and the standard errors leave that out.", "A stack has a gap if r²SCAN gives it over 0.3 eV at its one k-point. The others are averaged in, and the mean is unsound if they are the majority.", "By our own rule, a cell is partly crystallised if its cations' strongest Bragg peak is over half a perfect crystal's. Glassy ones have 0.15 to 0.4 of it, and some lie between.", "The hybrid's gaps of these glasses can miss those of real films by about 2 eV either way. Silica's is 9.9 eV against a measured 8.9 (Afanas'ev and Stesmans, 2000)."], "percent_of_stacks_with_a_gap": 90.0, "channel_gap_ev": 0.405, "values": {"electron_barrier_ev": 2.282, "hole_barrier_ev": 2.845, "insulator_gap_ev": 5.532, "density_g_cm3": 5.689, "optical_permittivity": 4.387}, "standard_errors_of_sampling": {"electron_barrier_ev": 0.132, "hole_barrier_ev": 0.1, "insulator_gap_ev": 0.113, "density_g_cm3": 0.068, "optical_permittivity": 0.046}, "standard_deviation_between_stacks_ev": 0.298, "with_the_glass_edges_from": {"r2scan": {"electron_barrier_ev": 1.809, "hole_barrier_ev": 2.011}, "hse06": {"electron_barrier_ev": 2.18, "hole_barrier_ev": 2.703}, "dielectric_dependent_pbe0_at_rest": {"electron_barrier_ev": 2.477, "hole_barrier_ev": 2.984}}, "partly_crystallised_but_counted_with_the_rest": {"stacks": "0 of 10", "cells_of_the_glass": "0 of 6"}, "definitions": "The barrier for holes is the channel's valence edge less the insulator's, and that for electrons is the insulator's conduction edge less the channel's. By our own rule, the glass's valence edge passes over one filled level for every 20 anions, which in oxides usually puts it 0.2 to 0.7 eV under the highest, and with nitrogen can put it further. Its conduction edge passes over up to as many empty levels that are spread over fewer than ten atoms.", "run_times": ["r²SCAN and HSE06 on the channel's crystal in our DFT code (8 atoms): 91 s on 16 vCPUs (AMD EPYC).", "melt, quench and vibrations of the glass with PET-MAD, 6 runs (98 atoms): 708 to 824 s each on 4 vCPUs (Intel Xeon).", "r²SCAN relaxation of the glass in our DFT code, 6 runs (98 atoms): 171 to 575 s each on 16 vCPUs (AMD EPYC, Intel Xeon).", "levels of the glass in our DFT code, once with HSE06 and twice with dielectric-dependent PBE0, 6 runs (98 atoms): 228 to 655 s each on 16 vCPUs (AMD EPYC, Intel Xeon).", "melt and quench of the insulator on the channel with PET-MAD, 10 runs (240 atoms): 626 to 1,362 s each on 16 vCPUs (AMD EPYC, Intel Xeon).", "r²SCAN relaxation of the stack in our DFT code, 10 runs (240 atoms): 309 to 673 s each on 16 vCPUs (AMD EPYC, Intel Xeon)."]}